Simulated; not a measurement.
{"subject": "A step of wet etching: the Si–N bond of Si(NH₂)F₂–N(SiH₃)₂, attacked in water by F⁻, with 3 further water molecules", "context": "The cluster is a free molecule that stands for one site of silicon nitride, with no lattice to hold it. The etchant is met in ammonium fluoride and buffered HF. Clusters and etchants are crossed systematically, so this needn't be a workable etch, and one step's rate isn't a film's etch rate.", "cluster_smiles": "N[Si:1](F)(F)[N:2]([SiH3])[SiH3]", "etchant_smiles": "[F-:3]", "numbered_atoms": "1 is the centre, 2 leaves it, and 3 or an atom like it attacks. Protons on N, O, S and halogens are free to move, so the names are of the starting forms.", "total_charge": -1, "method": {"search": "A learned potential (OrbMol-v2), with a correction for the solvent that we fitted to DFT, searched at random for the complexes, intermediates and saddles, with protons passing directly or by way of the other molecules. It kept only paths on which the named etchant breaks the named bond, though a water may bind the centre too, and which leave the cluster's other bonds whole. So an attack by another of the molecules, on another bond or on a capping group may be faster. Most of that search ran on a quicker network that we taught to copy the potential, which then refined the lowest. All structures are closed shells, so no path by way of radicals, or of the solid's own electrons and holes, was searched.", "structures_and_vibrations": "B3LYP-D4 in PySCF, in a C-PCM continuum of water with SMD's radii (but at least 2 Å for metals), then converged the lowest candidates, followed each saddle downhill to both its ends by relaxations in short steps, and gave the vibrations, by differences of its forces. Its basis is def2-SVP on H to F, and def2-TZVP on heavier atoms without the main groups' f functions, with diffuse functions on N, chalcogens and halogens. Every structure, vibration and energy here is from DFT or beyond. ", "energies": "Final energies are single points by PySCF, in the def2-TZVPD basis with density fitting, in SMD's continuum of water at 25 °C, with SMD18's radii for Br and I and at least 2 Å for each metal. Elements past Kr have def2's scalar-relativistic core potentials, and there is no other relativity, no spin–orbit coupling and no counterpoise correction. The second continuum is C-PCM, with 1.2 times the van der Waals radii (1.32 Å for H, and at least 2.4 Å for metals) and no surface tensions. The values in a vacuum are on the same structures. There most ions with two or more negative charges don't bind their last electrons, which only the basis holds in. CCSD(T) is a composite estimate of its basis limit in a vacuum, with ωB97M-V's solvation energy added: Hartree–Fock in quadruple zeta, MP2's correlation extrapolated from triple and quadruple zeta (both by PySCF), and Psi4's DLPNO-CCSD(T) less its local MP2 in triple zeta, with its normal cut-offs, but for a tight one on pairs and looser ones on triples. The bases are jun-cc-pV(n+d)Z for H, B to F and Al to Cl, cc-pwCVnZ for the d block, and aug-cc-pwCVnZ less its highest diffuse shell for the heavier p block, with core potentials from Cu on. The d block's outer cores and the heavier p block's d shells are correlated, and other cores are frozen. On 14 small reactions of ours, the local approximation was 0.014 eV (0.6% of their mean size) from canonical CCSD(T) on average, and at most 0.04 eV (3%), and bound every complex a little too weakly.", "charges_and_bond_orders": "Charges, Wiberg's bond orders (both in intrinsic atomic orbitals) and frontier levels are ωB97M-V's in SMD. Atoms are numbered by their lines in that point's own structure, and angles are in degrees.", "free_energies": "A free energy adds to each method's energy the zero-point and thermal terms of a rigid rotor and harmonic oscillator, with Grimme's free-rotor entropy for soft modes, at 1 mol/L. Each state is the lowest arrangement that was found for it, with no symmetry number or entropy of conformers, so values are for one bond. Changes of conformer and of hydrogen bonds, the moves of protons away from an intermediate's centre or within the reactants' and products' complexes, and a metal's uptake of water are all taken to be fast.", "barriers_and_rates": "The barrier is the largest rise in free energy along the path, from the separate reactants, their complex, or any intermediate that is reached before that rise's top. B3LYP-D4, with estimated thermal terms, judges which minima off the path are so reached. But where such a minimum seemed deep enough to raise the barrier, and its way in lay within about 30 kJ/mol of that top, ωB97M-V at 25 °C settles it for all methods. Every method's barrier is along the path that is lowest by ωB97M-V, which needn't be its own lowest. Rates are Eyring's, with no tunnelling or recrossing. The continuum is that of pure water at 25 °C at every temperature, which is a rough stand-in for a hot or concentrated bath, and its own entropy is counted in the energy. Bringing molecules together costs a gas's entropy here, so a barrier from the separate reactants probably grows too fast with temperature, by roughly 15 kJ/mol in 100 K, and these rates give no reliable activation energy."}, "known_errors": "These calculations missed their check against measurements, in every method. On 31 measured rates of molecules in water, ωB97M-V's barriers are 13 kJ/mol (17%) off on average, which is over a hundredfold in rate. It orders 49 of 53 clearly different pairs of molecules' rates rightly, but its differences are about as far off as the measured ones are large. Against 19 etch rates of Si, Ge and their compounds, each taken as one site's barrier, it's 27 kJ/mol (30%) off, and orders only 16 of 21 clear pairs rightly, so it doesn't predict selectivities. Its 22 activation energies are 30 kJ/mol (51%) too low on average. No molecule tested an oxidation, fluoride's attack on Si, or any bond of Si or Ge but Si–O, and nothing tested HfO₂, ZrO₂, a low-k film or any III–V compound but AlN. For Si–N bonds, ωB97M-V's barriers are 38 kJ/mol (40%) too low on average against six etch rates of silicon nitride, and they wrongly make it faster than silica in dilute HF. In our own tests, three new searches in place of the one, with an earlier and less thorough way of following them up, moved 102 barriers by 4 kJ/mol (6%) on average, 13 of them by over 10, and by at most 26. Converging and vibrating the structures again in a triple-zeta basis on every atom moved 21 smaller cases' barriers by 1.2 kJ/mol (1.4%) on average, and by at most 4. The forces leave out the grid's response. Adding it, on a finer grid, moved 34 structures' free energies by 0.3 kJ/mol on average (0.4% of a typical barrier), and by at most 3.", "separate_reactants": {"about": "The zero of every level is the cluster alone at 1 mol/L, and the etchant together with its waters at 1 mol/L, each in the continuum.", "cluster": {"centre": "Si2", "centre's_charge": 1.95, "centre's_neighbours": [{"atoms": "Si2–N5", "group": "N(Si)(Si), which leaves", "length_ang": 1.698, "bond_order": 0.79, "charge": -1.35, "hydrogen_bonds_accepted": 0}, {"atoms": "Si2–N1", "group": "NH₂", "length_ang": 1.677, "bond_order": 0.87, "charge": -1.05, "hydrogen_bonds_accepted": 0, "angle_from_the_leaving_atom": 112}, {"atoms": "Si2–F3", "group": "F", "length_ang": 1.615, "bond_order": 0.62, "charge": -0.58, "hydrogen_bonds_accepted": 0, "angle_from_the_leaving_atom": 108}, {"atoms": "Si2–F4", "group": "F", "length_ang": 1.611, "bond_order": 0.63, "charge": -0.58, "hydrogen_bonds_accepted": 0, "angle_from_the_leaving_atom": 113}], "highest_filled_eV": -10.214, "lowest_empty_eV": 0.811}, "etchant_with_its_waters": {"molecules": "F⁻ + 3 H₂O", "highest_filled_eV": -11.043, "imaginary_modes_counted_as_real_per_cm": ["44i"]}}, "mechanism": "associative: the centre takes a new group, and the bond breaks afterwards", "lowest_path_found": [{"point": "the reactants' complex", "molecules": "Si₃H₈N₂F₂ + F⁻ + 3 H₂O", "free_energy_at_25_C_kJ_per_mol": {"ωB97M-V": 26.4, "PBE0-D3(BJ)": 27.1, "r²SCAN-D4": 23.4, "LC-ωPBE-D3(BJ)": 28.8, "CCSD(T)": 29.9, "ωB97M-V in C-PCM": 33.7}, "energy_without_thermal_terms_by_ωB97M-V_kJ_per_mol": -35.4, "centre": "Si2", "centre's_charge": 1.94, "centre's_neighbours": [{"atoms": "Si2–N5", "group": "N(Si)(Si), which leaves", "length_ang": 1.702, "bond_order": 0.78, "charge": -1.35, "hydrogen_bonds_accepted": 0}, {"atoms": "Si2–N1", "group": "NH₂", "length_ang": 1.667, "bond_order": 0.9, "charge": -1.07, "hydrogen_bonds_accepted": 0, "angle_from_the_leaving_atom": 114}, {"atoms": "Si2–F3", "group": "F", "length_ang": 1.614, "bond_order": 0.62, "charge": -0.58, "hydrogen_bonds_accepted": 0, "angle_from_the_leaving_atom": 112}, {"atoms": "Si2–F4", "group": "F", "length_ang": 1.62, "bond_order": 0.61, "charge": -0.58, "hydrogen_bonds_accepted": 0, "angle_from_the_leaving_atom": 105}]}, {"point": "saddle 1", "what": "Between the two ends of its descents, Si2–F8 forms.", "unstable_mode_per_cm": "42i", "that_mode_mostly_changes": ["Si2–F8"], "free_energy_at_25_C_kJ_per_mol": {"ωB97M-V": 43.4, "PBE0-D3(BJ)": 44.6, "r²SCAN-D4": 39.4, "LC-ωPBE-D3(BJ)": 48.4, "CCSD(T)": 48.9, "ωB97M-V in C-PCM": 44.9}, "energy_without_thermal_terms_by_ωB97M-V_kJ_per_mol": -24.4, "centre": "Si2", "centre's_charge": 1.95, "centre's_neighbours": [{"atoms": "Si2–N5", "group": "N(Si)(Si), which leaves", "length_ang": 1.7, "bond_order": 0.79, "charge": -1.34, "hydrogen_bonds_accepted": 0}, {"atoms": "Si2–N1", "group": "NH₂", "length_ang": 1.69, "bond_order": 0.84, "charge": -1.05, "hydrogen_bonds_accepted": 1, "angle_from_the_leaving_atom": 116}, {"atoms": "Si2–F3", "group": "F", "length_ang": 1.613, "bond_order": 0.62, "charge": -0.58, "hydrogen_bonds_accepted": 0, "angle_from_the_leaving_atom": 108}, {"atoms": "Si2–F4", "group": "F", "length_ang": 1.614, "bond_order": 0.62, "charge": -0.58, "hydrogen_bonds_accepted": 0, "angle_from_the_leaving_atom": 109}, {"atoms": "Si2–F8", "group": "F", "length_ang": 3.18, "bond_order": 0, "charge": -0.71, "hydrogen_bonds_accepted": 3, "angle_from_the_leaving_atom": 79}]}, {"point": "intermediate 1", "what": "an adduct", "molecules": "Si₃H₈N₂F₃⁻ + 3 H₂O", "free_energy_at_25_C_kJ_per_mol": {"ωB97M-V": -13.7, "PBE0-D3(BJ)": -8.4, "r²SCAN-D4": -16.0, "LC-ωPBE-D3(BJ)": -6.1, "CCSD(T)": -8.9, "ωB97M-V in C-PCM": -16.1}, "energy_without_thermal_terms_by_ωB97M-V_kJ_per_mol": -95.1, "centre": "Si2", "centre's_charge": 1.91, "centre's_neighbours": [{"atoms": "Si2–N5", "group": "N(Si)(Si), which leaves", "length_ang": 1.755, "bond_order": 0.7, "charge": -1.33, "hydrogen_bonds_accepted": 0}, {"atoms": "Si2–N1", "group": "NH₂", "length_ang": 1.736, "bond_order": 0.75, "charge": -1.01, "hydrogen_bonds_accepted": 1, "angle_from_the_leaving_atom": 123}, {"atoms": "Si2–F3", "group": "F", "length_ang": 1.745, "bond_order": 0.45, "charge": -0.61, "hydrogen_bonds_accepted": 1, "angle_from_the_leaving_atom": 91}, {"atoms": "Si2–F4", "group": "F", "length_ang": 1.651, "bond_order": 0.59, "charge": -0.6, "hydrogen_bonds_accepted": 0, "angle_from_the_leaving_atom": 117}, {"atoms": "Si2–F8", "group": "F", "length_ang": 1.721, "bond_order": 0.47, "charge": -0.64, "hydrogen_bonds_accepted": 0, "angle_from_the_leaving_atom": 91}]}, {"point": "saddle 2", "what": "Between the two ends of its descents, Si2–O11 forms, H12 moves from O9 to N1 and H20 moves from O11 to O9.", "unstable_mode_per_cm": "769i", "that_mode_mostly_changes": ["N1–H12", "O9–H12"], "free_energy_at_25_C_kJ_per_mol": {"ωB97M-V": 44.4, "PBE0-D3(BJ)": 50.1, "r²SCAN-D4": 31.6, "LC-ωPBE-D3(BJ)": 52.0, "CCSD(T)": 55.4, "ωB97M-V in C-PCM": 38.5}, "energy_without_thermal_terms_by_ωB97M-V_kJ_per_mol": -35.7, "centre": "Si2", "centre's_charge": 1.87, "centre's_neighbours": [{"atoms": "Si2–N5", "group": "N(Si)(Si), which leaves", "length_ang": 1.818, "bond_order": 0.62, "charge": -1.31, "hydrogen_bonds_accepted": 0}, {"atoms": "Si2–N1", "group": "NH₂", "length_ang": 1.849, "bond_order": 0.6, "charge": -0.91, "hydrogen_bonds_accepted": 1, "angle_from_the_leaving_atom": 171}, {"atoms": "Si2–F3", "group": "F", "length_ang": 1.728, "bond_order": 0.46, "charge": -0.61, "hydrogen_bonds_accepted": 1, "angle_from_the_leaving_atom": 90}, {"atoms": "Si2–F4", "group": "F", "length_ang": 1.703, "bond_order": 0.49, "charge": -0.63, "hydrogen_bonds_accepted": 0, "angle_from_the_leaving_atom": 91}, {"atoms": "Si2–F8", "group": "F", "length_ang": 1.693, "bond_order": 0.52, "charge": -0.64, "hydrogen_bonds_accepted": 0, "angle_from_the_leaving_atom": 96}, {"atoms": "Si2–O11", "group": "OH₂", "length_ang": 2.048, "bond_order": 0.31, "charge": -0.71, "hydrogen_bonds_accepted": 0, "angle_from_the_leaving_atom": 86}], "other_changing_bonds": [{"atoms": "N1–H12", "length_ang": 1.373, "bond_order": 0.37}, {"atoms": "O9–H12", "length_ang": 1.155, "bond_order": 0.49}]}, {"point": "intermediate 2", "what": "an adduct", "molecules": "Si₃H₁₀N₂OF₃⁻ + 2 H₂O", "free_energy_at_25_C_kJ_per_mol": {"ωB97M-V": -40.8, "PBE0-D3(BJ)": -28.8, "r²SCAN-D4": -44.1, "LC-ωPBE-D3(BJ)": -33.8, "CCSD(T)": -32.5, "ωB97M-V in C-PCM": -42.2}, "energy_without_thermal_terms_by_ωB97M-V_kJ_per_mol": -129.1, "centre": "Si2", "centre's_charge": 1.88, "centre's_neighbours": [{"atoms": "Si2–N5", "group": "N(Si)(Si), which leaves", "length_ang": 1.829, "bond_order": 0.58, "charge": -1.33, "hydrogen_bonds_accepted": 0}, {"atoms": "Si2–N1", "group": "NH₃", "length_ang": 1.988, "bond_order": 0.42, "charge": -0.75, "hydrogen_bonds_accepted": 0, "angle_from_the_leaving_atom": 90}, {"atoms": "Si2–F3", "group": "F", "length_ang": 1.744, "bond_order": 0.45, "charge": -0.61, "hydrogen_bonds_accepted": 1, "angle_from_the_leaving_atom": 90}, {"atoms": "Si2–F4", "group": "F", "length_ang": 1.724, "bond_order": 0.5, "charge": -0.65, "hydrogen_bonds_accepted": 0, "angle_from_the_leaving_atom": 175}, {"atoms": "Si2–F8", "group": "F", "length_ang": 1.719, "bond_order": 0.47, "charge": -0.64, "hydrogen_bonds_accepted": 0, "angle_from_the_leaving_atom": 92}, {"atoms": "Si2–O11", "group": "OH", "length_ang": 1.743, "bond_order": 0.59, "charge": -0.88, "hydrogen_bonds_accepted": 1, "angle_from_the_leaving_atom": 94}], "imaginary_modes_counted_as_real_per_cm": ["60i"]}, {"point": "saddle 3", "what": "Between the two ends of its descents, H23 moves from O10 to N5.", "unstable_mode_per_cm": "426i", "that_mode_mostly_changes": ["O10–H23", "N5–H23"], "free_energy_at_25_C_kJ_per_mol": {"ωB97M-V": 15.5, "PBE0-D3(BJ)": 20.4, "r²SCAN-D4": 2.3, "LC-ωPBE-D3(BJ)": 18.1, "CCSD(T)": 26.1, "ωB97M-V in C-PCM": 15.4}, "energy_without_thermal_terms_by_ωB97M-V_kJ_per_mol": -67.7, "note": "By ωB97M-V, with the thermal terms, it lies under a neighbouring minimum, and so is no barrier from that side.", "centre": "Si2", "centre's_charge": 1.89, "centre's_neighbours": [{"atoms": "Si2–N5", "group": "NH(Si)(Si), which leaves", "length_ang": 1.963, "bond_order": 0.45, "charge": -1.18, "hydrogen_bonds_accepted": 0}, {"atoms": "Si2–N1", "group": "NH₃", "length_ang": 1.955, "bond_order": 0.45, "charge": -0.77, "hydrogen_bonds_accepted": 0, "angle_from_the_leaving_atom": 88}, {"atoms": "Si2–F3", "group": "F", "length_ang": 1.703, "bond_order": 0.51, "charge": -0.65, "hydrogen_bonds_accepted": 0, "angle_from_the_leaving_atom": 175}, {"atoms": "Si2–F4", "group": "F", "length_ang": 1.714, "bond_order": 0.48, "charge": -0.63, "hydrogen_bonds_accepted": 1, "angle_from_the_leaving_atom": 90}, {"atoms": "Si2–F8", "group": "F", "length_ang": 1.707, "bond_order": 0.48, "charge": -0.63, "hydrogen_bonds_accepted": 0, "angle_from_the_leaving_atom": 88}, {"atoms": "Si2–O11", "group": "OH", "length_ang": 1.723, "bond_order": 0.62, "charge": -0.93, "hydrogen_bonds_accepted": 0, "angle_from_the_leaving_atom": 91}], "other_changing_bonds": [{"atoms": "N5–H23", "length_ang": 1.177, "bond_order": 0.55}, {"atoms": "O10–H23", "length_ang": 1.381, "bond_order": 0.29}]}, {"point": "intermediate 3", "what": "an adduct", "molecules": "Si₃H₁₁N₂OF₃ + OH⁻ + H₂O", "free_energy_at_25_C_kJ_per_mol": {"ωB97M-V": 24.5, "PBE0-D3(BJ)": 30.3, "r²SCAN-D4": 13.7, "LC-ωPBE-D3(BJ)": 27.5, "CCSD(T)": 34.4, "ωB97M-V in C-PCM": 24.2}, "energy_without_thermal_terms_by_ωB97M-V_kJ_per_mol": -67.6, "centre": "Si2", "centre's_charge": 1.9, "centre's_neighbours": [{"atoms": "Si2–N5", "group": "NH(Si)(Si), which leaves", "length_ang": 2.005, "bond_order": 0.42, "charge": -1.14, "hydrogen_bonds_accepted": 0}, {"atoms": "Si2–N1", "group": "NH₃", "length_ang": 1.926, "bond_order": 0.47, "charge": -0.78, "hydrogen_bonds_accepted": 0, "angle_from_the_leaving_atom": 89}, {"atoms": "Si2–F3", "group": "F", "length_ang": 1.696, "bond_order": 0.52, "charge": -0.65, "hydrogen_bonds_accepted": 0, "angle_from_the_leaving_atom": 175}, {"atoms": "Si2–F4", "group": "F", "length_ang": 1.715, "bond_order": 0.48, "charge": -0.62, "hydrogen_bonds_accepted": 0, "angle_from_the_leaving_atom": 86}, {"atoms": "Si2–F8", "group": "F", "length_ang": 1.697, "bond_order": 0.51, "charge": -0.63, "hydrogen_bonds_accepted": 0, "angle_from_the_leaving_atom": 88}, {"atoms": "Si2–O11", "group": "OH", "length_ang": 1.73, "bond_order": 0.6, "charge": -0.91, "hydrogen_bonds_accepted": 1, "angle_from_the_leaving_atom": 91}]}, {"point": "saddle 4", "what": "Between the two ends of its descents, Si2–N5 breaks and H21 moves from N1 to O9.", "unstable_mode_per_cm": "1021i", "that_mode_mostly_changes": ["N1–H21", "O9–H21"], "free_energy_at_25_C_kJ_per_mol": {"ωB97M-V": 30.4, "PBE0-D3(BJ)": 37.9, "r²SCAN-D4": 18.4, "LC-ωPBE-D3(BJ)": 35.6, "CCSD(T)": 44.0, "ωB97M-V in C-PCM": 31.9}, "energy_without_thermal_terms_by_ωB97M-V_kJ_per_mol": -49.2, "centre": "Si2", "centre's_charge": 1.89, "centre's_neighbours": [{"atoms": "Si2–N5", "group": "NH(Si)(Si), which leaves", "length_ang": 2.103, "bond_order": 0.35, "charge": -1.1, "hydrogen_bonds_accepted": 0}, {"atoms": "Si2–N1", "group": "NH₂", "length_ang": 1.851, "bond_order": 0.56, "charge": -0.9, "hydrogen_bonds_accepted": 1, "angle_from_the_leaving_atom": 88}, {"atoms": "Si2–F3", "group": "F", "length_ang": 1.72, "bond_order": 0.47, "charge": -0.63, "hydrogen_bonds_accepted": 1, "angle_from_the_leaving_atom": 85}, {"atoms": "Si2–F4", "group": "F", "length_ang": 1.71, "bond_order": 0.5, "charge": -0.62, "hydrogen_bonds_accepted": 0, "angle_from_the_leaving_atom": 85}, {"atoms": "Si2–F8", "group": "F", "length_ang": 1.717, "bond_order": 0.47, "charge": -0.63, "hydrogen_bonds_accepted": 0, "angle_from_the_leaving_atom": 84}, {"atoms": "Si2–O11", "group": "OH", "length_ang": 1.72, "bond_order": 0.64, "charge": -0.95, "hydrogen_bonds_accepted": 0, "angle_from_the_leaving_atom": 178}], "other_changing_bonds": [{"atoms": "N1–H21", "length_ang": 1.299, "bond_order": 0.43}, {"atoms": "O9–H21", "length_ang": 1.214, "bond_order": 0.43}]}, {"point": "the products' complex", "molecules": "SiH₃NOF₃⁻ + Si₂H₇N + 2 H₂O", "free_energy_at_25_C_kJ_per_mol": {"ωB97M-V": -32.3, "PBE0-D3(BJ)": -24.6, "r²SCAN-D4": -38.5, "LC-ωPBE-D3(BJ)": -21.3, "CCSD(T)": -29.9, "ωB97M-V in C-PCM": -33.3}, "energy_without_thermal_terms_by_ωB97M-V_kJ_per_mol": -113.2, "centre": "Si2", "centre's_charge": 1.94, "centre's_neighbours": [{"atoms": "Si2–N5", "group": "NH(Si)(Si), which leaves", "length_ang": 3.898, "bond_order": 0, "charge": -1.18, "hydrogen_bonds_accepted": 1}, {"atoms": "Si2–N1", "group": "NH₂", "length_ang": 1.733, "bond_order": 0.76, "charge": -1.02, "hydrogen_bonds_accepted": 1}, {"atoms": "Si2–F3", "group": "F", "length_ang": 1.66, "bond_order": 0.56, "charge": -0.6, "hydrogen_bonds_accepted": 1}, {"atoms": "Si2–F4", "group": "F", "length_ang": 1.702, "bond_order": 0.49, "charge": -0.65, "hydrogen_bonds_accepted": 0}, {"atoms": "Si2–F8", "group": "F", "length_ang": 1.742, "bond_order": 0.46, "charge": -0.64, "hydrogen_bonds_accepted": 1}, {"atoms": "Si2–O11", "group": "OH", "length_ang": 1.67, "bond_order": 0.72, "charge": -0.92, "hydrogen_bonds_accepted": 0}]}], "another_path": {"mechanism": "associative: the centre takes a new group, and the bond breaks afterwards", "points": ["the reactants' complex", "saddle 1", "intermediate 1", "saddle 2", "intermediate 2", {"point": "saddle 5", "what": "Between the two ends of its descents, H23 moves from O10 to N5 and H25 moves from N1 to O10.", "unstable_mode_per_cm": "1016i", "that_mode_mostly_changes": ["O10–H25", "N1–H25"], "free_energy_at_25_C_kJ_per_mol": {"ωB97M-V": 33.1, "PBE0-D3(BJ)": 36.9, "r²SCAN-D4": 21.0, "LC-ωPBE-D3(BJ)": 34.5, "CCSD(T)": 45.1, "ωB97M-V in C-PCM": 32.9}, "energy_without_thermal_terms_by_ωB97M-V_kJ_per_mol": -42.9, "centre": "Si2", "centre's_charge": 1.9, "centre's_neighbours": [{"atoms": "Si2–N5", "group": "NH(Si)(Si), which leaves", "length_ang": 2.073, "bond_order": 0.36, "charge": -1.12, "hydrogen_bonds_accepted": 0}, {"atoms": "Si2–N1", "group": "NH₃", "length_ang": 1.858, "bond_order": 0.56, "charge": -0.88, "hydrogen_bonds_accepted": 0, "angle_from_the_leaving_atom": 88}, {"atoms": "Si2–F3", "group": "F", "length_ang": 1.698, "bond_order": 0.52, "charge": -0.65, "hydrogen_bonds_accepted": 0, "angle_from_the_leaving_atom": 176}, {"atoms": "Si2–F4", "group": "F", "length_ang": 1.703, "bond_order": 0.5, "charge": -0.65, "hydrogen_bonds_accepted": 0, "angle_from_the_leaving_atom": 86}, {"atoms": "Si2–F8", "group": "F", "length_ang": 1.713, "bond_order": 0.5, "charge": -0.63, "hydrogen_bonds_accepted": 0, "angle_from_the_leaving_atom": 86}, {"atoms": "Si2–O11", "group": "OH", "length_ang": 1.747, "bond_order": 0.56, "charge": -0.88, "hydrogen_bonds_accepted": 1, "angle_from_the_leaving_atom": 88}], "other_changing_bonds": [{"atoms": "N1–H25", "length_ang": 1.272, "bond_order": 0.46}, {"atoms": "O10–H23", "length_ang": 1.821, "bond_order": 0.09}, {"atoms": "O10–H25", "length_ang": 1.243, "bond_order": 0.41}]}, {"point": "intermediate 4", "what": "an adduct", "molecules": "Si₃H₁₀N₂OF₃⁻ + 2 H₂O", "free_energy_at_25_C_kJ_per_mol": {"ωB97M-V": 26.2, "PBE0-D3(BJ)": 39.1, "r²SCAN-D4": 23.5, "LC-ωPBE-D3(BJ)": 35.2, "CCSD(T)": 38.7, "ωB97M-V in C-PCM": 26.1}, "energy_without_thermal_terms_by_ωB97M-V_kJ_per_mol": -63.6, "centre": "Si2", "centre's_charge": 1.89, "centre's_neighbours": [{"atoms": "Si2–N5", "group": "NH(Si)(Si), which leaves", "length_ang": 2.162, "bond_order": 0.3, "charge": -1.1, "hydrogen_bonds_accepted": 0}, {"atoms": "Si2–N1", "group": "NH₂", "length_ang": 1.811, "bond_order": 0.63, "charge": -0.99, "hydrogen_bonds_accepted": 1, "angle_from_the_leaving_atom": 89}, {"atoms": "Si2–F3", "group": "F", "length_ang": 1.729, "bond_order": 0.47, "charge": -0.62, "hydrogen_bonds_accepted": 1, "angle_from_the_leaving_atom": 84}, {"atoms": "Si2–F4", "group": "F", "length_ang": 1.724, "bond_order": 0.49, "charge": -0.63, "hydrogen_bonds_accepted": 0, "angle_from_the_leaving_atom": 83}, {"atoms": "Si2–F8", "group": "F", "length_ang": 1.7, "bond_order": 0.52, "charge": -0.65, "hydrogen_bonds_accepted": 0, "angle_from_the_leaving_atom": 173}, {"atoms": "Si2–O11", "group": "OH", "length_ang": 1.733, "bond_order": 0.59, "charge": -0.93, "hydrogen_bonds_accepted": 0, "angle_from_the_leaving_atom": 87}]}, {"point": "saddle 6", "what": "Between the two ends of its descents, Si2–N5 breaks.", "unstable_mode_per_cm": "40i", "that_mode_mostly_changes": ["Si2–N5"], "free_energy_at_25_C_kJ_per_mol": {"ωB97M-V": 25.5, "PBE0-D3(BJ)": 37.8, "r²SCAN-D4": 22.5, "LC-ωPBE-D3(BJ)": 35.3, "CCSD(T)": 38.2, "ωB97M-V in C-PCM": 23.8}, "energy_without_thermal_terms_by_ωB97M-V_kJ_per_mol": -65.9, "note": "By ωB97M-V, with the thermal terms, it lies under a neighbouring minimum, and so is no barrier from that side.", "centre": "Si2", "centre's_charge": 1.9, "centre's_neighbours": [{"atoms": "Si2–N5", "group": "NH(Si)(Si), which leaves", "length_ang": 2.274, "bond_order": 0.25, "charge": -1.11, "hydrogen_bonds_accepted": 0}, {"atoms": "Si2–N1", "group": "NH₂", "length_ang": 1.798, "bond_order": 0.65, "charge": -1.01, "hydrogen_bonds_accepted": 1, "angle_from_the_leaving_atom": 88}, {"atoms": "Si2–F3", "group": "F", "length_ang": 1.692, "bond_order": 0.53, "charge": -0.64, "hydrogen_bonds_accepted": 0, "angle_from_the_leaving_atom": 172}, {"atoms": "Si2–F4", "group": "F", "length_ang": 1.71, "bond_order": 0.49, "charge": -0.63, "hydrogen_bonds_accepted": 0, "angle_from_the_leaving_atom": 83}, {"atoms": "Si2–F8", "group": "F", "length_ang": 1.717, "bond_order": 0.5, "charge": -0.63, "hydrogen_bonds_accepted": 0, "angle_from_the_leaving_atom": 82}, {"atoms": "Si2–O11", "group": "OH", "length_ang": 1.74, "bond_order": 0.59, "charge": -0.9, "hydrogen_bonds_accepted": 1, "angle_from_the_leaving_atom": 87}]}, "the products' complex"]}, "a_third_path": {"mechanism": "associative: the centre takes a new group, and the bond breaks afterwards", "points": ["the reactants' complex", "saddle 1", "intermediate 1", {"point": "saddle 7", "what": "Between the two ends of its descents, Si2–O11 forms.", "unstable_mode_per_cm": "75i", "that_mode_mostly_changes": ["Si2–O11"], "free_energy_at_25_C_kJ_per_mol": {"ωB97M-V": 45.2, "PBE0-D3(BJ)": 56.6, "r²SCAN-D4": 39.8, "LC-ωPBE-D3(BJ)": 58.3, "CCSD(T)": 54.5, "ωB97M-V in C-PCM": 38.7}, "energy_without_thermal_terms_by_ωB97M-V_kJ_per_mol": -38.0, "centre": "Si2", "centre's_charge": 1.87, "centre's_neighbours": [{"atoms": "Si2–N5", "group": "N(Si)(Si), which leaves", "length_ang": 1.801, "bond_order": 0.62, "charge": -1.33, "hydrogen_bonds_accepted": 0}, {"atoms": "Si2–N1", "group": "NH₂", "length_ang": 1.806, "bond_order": 0.65, "charge": -0.99, "hydrogen_bonds_accepted": 1, "angle_from_the_leaving_atom": 103}, {"atoms": "Si2–F3", "group": "F", "length_ang": 1.696, "bond_order": 0.5, "charge": -0.63, "hydrogen_bonds_accepted": 0, "angle_from_the_leaving_atom": 96}, {"atoms": "Si2–F4", "group": "F", "length_ang": 1.7, "bond_order": 0.5, "charge": -0.63, "hydrogen_bonds_accepted": 0, "angle_from_the_leaving_atom": 96}, {"atoms": "Si2–F8", "group": "F", "length_ang": 1.722, "bond_order": 0.5, "charge": -0.61, "hydrogen_bonds_accepted": 1, "angle_from_the_leaving_atom": 96}, {"atoms": "Si2–O11", "group": "OH₂", "length_ang": 2.278, "bond_order": 0.23, "charge": -0.73, "hydrogen_bonds_accepted": 0, "angle_from_the_leaving_atom": 173}]}, {"point": "intermediate 5", "what": "an adduct", "molecules": "Si₃H₁₀N₂OF₃⁻ + 2 H₂O", "free_energy_at_25_C_kJ_per_mol": {"ωB97M-V": 43.9, "PBE0-D3(BJ)": 54.4, "r²SCAN-D4": 37.0, "LC-ωPBE-D3(BJ)": 55.8, "CCSD(T)": 53.6, "ωB97M-V in C-PCM": 37.0}, "energy_without_thermal_terms_by_ωB97M-V_kJ_per_mol": -40.0, "centre": "Si2", "centre's_charge": 1.86, "centre's_neighbours": [{"atoms": "Si2–N5", "group": "N(Si)(Si), which leaves", "length_ang": 1.817, "bond_order": 0.6, "charge": -1.33, "hydrogen_bonds_accepted": 0}, {"atoms": "Si2–N1", "group": "NH₂", "length_ang": 1.818, "bond_order": 0.63, "charge": -0.98, "hydrogen_bonds_accepted": 1, "angle_from_the_leaving_atom": 100}, {"atoms": "Si2–F3", "group": "F", "length_ang": 1.702, "bond_order": 0.49, "charge": -0.63, "hydrogen_bonds_accepted": 0, "angle_from_the_leaving_atom": 95}, {"atoms": "Si2–F4", "group": "F", "length_ang": 1.706, "bond_order": 0.49, "charge": -0.63, "hydrogen_bonds_accepted": 0, "angle_from_the_leaving_atom": 95}, {"atoms": "Si2–F8", "group": "F", "length_ang": 1.733, "bond_order": 0.49, "charge": -0.62, "hydrogen_bonds_accepted": 1, "angle_from_the_leaving_atom": 94}, {"atoms": "Si2–O11", "group": "OH₂", "length_ang": 2.097, "bond_order": 0.31, "charge": -0.71, "hydrogen_bonds_accepted": 0, "angle_from_the_leaving_atom": 174}]}, {"point": "saddle 8", "what": "Between the two ends of its descents, H13 moves from O10 to N1 and H22 moves from O11 to O10.", "unstable_mode_per_cm": "870i", "that_mode_mostly_changes": ["N1–H13", "O10–H13"], "free_energy_at_25_C_kJ_per_mol": {"ωB97M-V": 43.3, "PBE0-D3(BJ)": 47.8, "r²SCAN-D4": 30.4, "LC-ωPBE-D3(BJ)": 49.0, "CCSD(T)": 55.7, "ωB97M-V in C-PCM": 38.2}, "energy_without_thermal_terms_by_ωB97M-V_kJ_per_mol": -32.6, "note": "By ωB97M-V, with the thermal terms, it lies under a neighbouring minimum, and so is no barrier from that side.", "centre": "Si2", "centre's_charge": 1.87, "centre's_neighbours": [{"atoms": "Si2–N5", "group": "N(Si)(Si), which leaves", "length_ang": 1.829, "bond_order": 0.6, "charge": -1.31, "hydrogen_bonds_accepted": 0}, {"atoms": "Si2–N1", "group": "NH₂", "length_ang": 1.86, "bond_order": 0.58, "charge": -0.9, "hydrogen_bonds_accepted": 1, "angle_from_the_leaving_atom": 174}, {"atoms": "Si2–F3", "group": "F", "length_ang": 1.718, "bond_order": 0.47, "charge": -0.64, "hydrogen_bonds_accepted": 0, "angle_from_the_leaving_atom": 91}, {"atoms": "Si2–F4", "group": "F", "length_ang": 1.708, "bond_order": 0.5, "charge": -0.65, "hydrogen_bonds_accepted": 0, "angle_from_the_leaving_atom": 94}, {"atoms": "Si2–F8", "group": "F", "length_ang": 1.714, "bond_order": 0.48, "charge": -0.64, "hydrogen_bonds_accepted": 0, "angle_from_the_leaving_atom": 91}, {"atoms": "Si2–O11", "group": "OH₂", "length_ang": 1.96, "bond_order": 0.36, "charge": -0.72, "hydrogen_bonds_accepted": 0, "angle_from_the_leaving_atom": 88}], "other_changing_bonds": [{"atoms": "N1–H13", "length_ang": 1.356, "bond_order": 0.39}, {"atoms": "O10–H13", "length_ang": 1.168, "bond_order": 0.48}], "other_imaginary_modes_counted_as_real_per_cm": ["12i"]}, "intermediate 2", "saddle 3", "intermediate 3", "saddle 4", "the products' complex"]}, "other_minima": [{"point": "intermediate 6", "what": "an adduct", "molecules": "Si₃H₁₀N₂OF₂ + F⁻ + 2 H₂O", "free_energy_at_25_C_kJ_per_mol": {"ωB97M-V": -8.9, "PBE0-D3(BJ)": -7.0, "r²SCAN-D4": -16.5, "LC-ωPBE-D3(BJ)": -7.1, "CCSD(T)": -2.1, "ωB97M-V in C-PCM": -7.1}, "energy_without_thermal_terms_by_ωB97M-V_kJ_per_mol": -98.1, "centre": "Si2", "centre's_charge": 1.89, "centre's_neighbours": [{"atoms": "Si2–N5", "group": "N(Si)(Si), which leaves", "length_ang": 1.737, "bond_order": 0.75, "charge": -1.32, "hydrogen_bonds_accepted": 0}, {"atoms": "Si2–N1", "group": "NH₃", "length_ang": 1.853, "bond_order": 0.54, "charge": -0.81, "hydrogen_bonds_accepted": 0, "angle_from_the_leaving_atom": 117}, {"atoms": "Si2–F3", "group": "F", "length_ang": 1.735, "bond_order": 0.46, "charge": -0.62, "hydrogen_bonds_accepted": 1, "angle_from_the_leaving_atom": 92}, {"atoms": "Si2–F4", "group": "F", "length_ang": 1.701, "bond_order": 0.49, "charge": -0.63, "hydrogen_bonds_accepted": 0, "angle_from_the_leaving_atom": 93}, {"atoms": "Si2–O11", "group": "OH", "length_ang": 1.67, "bond_order": 0.73, "charge": -0.88, "hydrogen_bonds_accepted": 1, "angle_from_the_leaving_atom": 125}]}], "ways_into_side_wells": [{"from": "intermediate 2", "to": "intermediate 6", "point": "saddle 9", "what": "Between the two ends of its descents, Si2–F8 breaks.", "unstable_mode_per_cm": "140i", "that_mode_mostly_changes": ["Si2–F8"], "free_energy_at_25_C_kJ_per_mol": {"ωB97M-V": 6.0, "PBE0-D3(BJ)": 16.3, "r²SCAN-D4": 0.7, "LC-ωPBE-D3(BJ)": 11.4, "CCSD(T)": 15.8, "ωB97M-V in C-PCM": 11.0}, "energy_without_thermal_terms_by_ωB97M-V_kJ_per_mol": -71.6, "centre": "Si2", "centre's_charge": 1.88, "centre's_neighbours": [{"atoms": "Si2–N5", "group": "N(Si)(Si), which leaves", "length_ang": 1.767, "bond_order": 0.66, "charge": -1.34, "hydrogen_bonds_accepted": 0}, {"atoms": "Si2–N1", "group": "NH₃", "length_ang": 1.911, "bond_order": 0.48, "charge": -0.76, "hydrogen_bonds_accepted": 0, "angle_from_the_leaving_atom": 99}, {"atoms": "Si2–F3", "group": "F", "length_ang": 1.686, "bond_order": 0.51, "charge": -0.61, "hydrogen_bonds_accepted": 0, "angle_from_the_leaving_atom": 97}, {"atoms": "Si2–F4", "group": "F", "length_ang": 1.698, "bond_order": 0.5, "charge": -0.62, "hydrogen_bonds_accepted": 0, "angle_from_the_leaving_atom": 97}, {"atoms": "Si2–F8", "group": "F", "length_ang": 2.5, "bond_order": 0.13, "charge": -0.69, "hydrogen_bonds_accepted": 2, "angle_from_the_leaving_atom": 170}, {"atoms": "Si2–O11", "group": "OH", "length_ang": 1.687, "bond_order": 0.7, "charge": -0.91, "hydrogen_bonds_accepted": 0, "angle_from_the_leaving_atom": 109}], "other_imaginary_modes_counted_as_real_per_cm": ["8i"]}], "net_reaction": {"about": "That bond's reaction with the neutral reagent, between separate molecules in the continuum with no explicit water, each at 1 mol/L but for water, which is pure. Against eight measured equilibria, ωB97M-V's net reactions are 28 kJ/mol (109%) too favourable for the four in which HF replaces a borate's OH, and 6 (47%) off on average for the rest. Against the NBS tables (Wagman et al., J. Phys. Chem. Ref. Data 11, Suppl. 2, 1982), ωB97M-V in SMD hydrates a lone HF 14 kJ/mol (43%) too weakly, and a water 4 kJ/mol (16%) too strongly, which by itself makes the side with HF too high.", "smiles": "F + N[Si](F)(F)N([SiH3])[SiH3] >> N[Si](F)(F)F + [SiH3]N[SiH3]", "free_energy_at_25_C_kJ_per_mol": {"ωB97M-V": -66.1, "PBE0-D3(BJ)": -62.6, "r²SCAN-D4": -72.3, "LC-ωPBE-D3(BJ)": -59.6, "CCSD(T)": -68.0, "ωB97M-V in C-PCM": -67.3}, "energy_without_thermal_terms_by_ωB97M-V_kJ_per_mol": -51.6}, "other_saddles_or_held_points": {"about": "These are the structures' own B3LYP-D4 energies, with no thermal terms, above the reactants' complex. None is on the paths above.", "list": [{"between": ["the products' complex", "intermediate 2"], "is_a_saddle": true, "energy_kJ_per_mol": 5.1, "changing_bonds_ang": ["N–H 1.31", "Si–N 2.14", "O–H 1.20"]}]}, "starts_in_the_search": 9463, "series": ["Si–N(SiH₃)₂, with NH₂ or F on the centre, in which what changes is the number of F groups on the centre", "Si(NH₂)F₂–N(SiH₃)₂ with each etchant"], "structures_ang": {"the separate cluster": ["N 1.735 1.471 -0.707", "Si 0.326 1.342 0.193", "F 0.452 1.795 1.737", "F -0.692 2.445 -0.391", "N -0.315 -0.230 0.157", "Si -1.493 -0.810 1.329", "Si 0.149 -1.332 -1.137", "H 2.007 2.350 -1.144", "H 2.539 0.867 -0.544", "H -1.907 0.328 2.180", "H -2.674 -1.357 0.619", "H -0.908 -1.881 2.170", "H 1.595 -1.646 -1.083", "H -0.629 -2.575 -0.913", "H -0.184 -0.768 -2.466"], "the reactants' complex": ["N 0.675 -0.449 2.015", "Si 0.030 1.060 1.720", "F 0.830 2.122 2.634", "F -1.494 1.282 2.225", "N 0.022 1.496 0.076", "Si 1.514 1.517 -0.851", "Si -1.455 1.975 -0.749", "F -0.109 -2.320 0.034", "O -0.832 -1.436 -2.329", "O 2.463 -2.463 -0.458", "O -2.547 -1.903 0.921", "H 0.439 -1.224 1.380", "H 0.967 -0.751 2.941", "H 1.681 2.841 -1.499", "H 2.640 1.269 0.077", "H 1.500 0.479 -1.909", "H -2.512 0.952 -0.587", "H -1.960 3.273 -0.241", "H -1.106 2.115 -2.183", "H -0.533 -1.753 -1.436", "H -0.119 -0.856 -2.633", "H 2.840 -1.698 0.002", "H 1.489 -2.411 -0.269", "H -1.626 -2.065 0.587", "H -2.799 -1.053 0.532"], "saddle 1": ["N -1.328 -1.780 -0.066", "Si -0.525 -1.317 1.347", "F -1.491 -0.591 2.417", "F -0.108 -2.680 2.104", "N 0.858 -0.353 1.132", "Si 2.393 -1.089 0.691", "Si 0.879 1.399 1.294", "F -1.612 0.914 -0.641", "O -2.447 3.184 0.209", "O 0.074 0.854 -2.556", "O 0.434 -1.909 -2.402", "H -2.004 -2.542 -0.018", "H -1.714 -0.957 -0.550", "H 3.310 -1.120 1.857", "H 2.153 -2.469 0.217", "H 3.024 -0.276 -0.377", "H 1.021 2.067 -0.018", "H 2.087 1.743 2.091", "H -0.324 1.871 2.003", "H -2.129 2.297 -0.135", "H -3.112 3.477 -0.431", "H 0.857 1.340 -2.258", "H -0.576 0.914 -1.789", "H -0.104 -2.043 -1.591", "H 0.385 -0.934 -2.530"], "intermediate 1": ["N -0.514 -0.982 1.694", "Si -1.556 -0.723 0.330", "F -0.547 -1.769 -0.637", "F -2.819 -1.740 0.023", "N -1.311 0.591 -0.808", "Si -0.248 0.363 -2.169", "Si -2.108 2.112 -0.513", "F -2.599 0.250 1.293", "O 3.446 -0.328 0.372", "O 1.418 1.057 1.566", "O 2.060 -2.678 -0.259", "H 0.101 -1.793 1.691", "H -0.904 -0.833 2.622", "H -0.195 1.644 -2.920", "H -0.722 -0.669 -3.125", "H 1.146 0.044 -1.777", "H -1.685 2.763 0.752", "H -1.732 3.039 -1.613", "H -3.590 2.017 -0.530", "H 4.127 -0.462 1.049", "H 2.745 0.214 0.816", "H 0.699 0.364 1.600", "H 1.072 1.748 0.981", "H 1.148 -2.361 -0.403", "H 2.568 -1.865 -0.036"], "saddle 2": ["N 1.262 1.500 0.950", "Si -0.227 0.425 0.728", "F -0.422 1.122 -0.842", "F 0.132 -0.355 2.199", "N -1.509 -0.805 0.344", "Si -2.511 -0.565 -1.039", "Si -1.751 -2.120 1.434", "F -1.273 1.547 1.443", "O 3.089 0.675 -0.568", "O 1.626 1.818 -2.614", "O 1.080 -0.901 -0.127", "H 2.340 1.125 0.187", "H 1.545 1.539 1.931", "H -3.615 -1.565 -1.014", "H -3.161 0.772 -1.082", "H -1.809 -0.760 -2.338", "H -0.548 -2.976 1.617", "H -2.809 -3.010 0.881", "H -2.219 -1.717 2.789", "H 1.945 -0.482 -0.425", "H 3.940 0.546 -0.126", "H 0.697 -1.372 -0.882", "H 0.818 1.627 -2.100", "H 2.332 1.471 -2.024", "H 1.050 2.462 0.680"], "intermediate 2": ["N -1.505 1.779 1.253", "Si 0.223 1.069 0.572", "F -0.462 1.265 -1.020", "F 0.710 2.721 0.500", "N -0.434 -0.636 0.661", "Si -1.481 -1.221 -0.572", "Si 0.011 -1.607 2.012", "F 0.700 1.020 2.223", "O 0.883 0.815 -3.391", "O 2.278 -1.198 -1.951", "O 1.780 0.563 -0.023", "H -1.870 1.203 2.015", "H -1.408 2.732 1.613", "H -0.841 -1.398 -1.903", "H -1.992 -2.564 -0.179", "H -2.685 -0.368 -0.775", "H 1.477 -1.666 2.251", "H -0.427 -3.010 1.769", "H -0.629 -1.200 3.296", "H 1.421 0.061 -3.066", "H 0.372 1.062 -2.595", "H 2.369 1.314 -0.178", "H 2.064 -0.595 -1.182", "H 1.672 -1.948 -1.858", "H -2.226 1.806 0.528"], "saddle 3": ["N -1.096 -0.407 1.802", "Si -1.561 0.046 -0.042", "F -3.133 0.356 0.535", "F -1.086 1.644 0.353", "N 0.290 -0.379 -0.543", "Si 0.591 -2.115 -0.807", "Si 0.917 0.630 -1.868", "F -1.949 -1.599 -0.282", "O 1.347 2.698 1.335", "O 1.678 0.081 1.553", "O -1.931 0.439 -1.678", "H -1.412 -1.346 2.057", "H -1.552 0.243 2.447", "H 0.332 -2.873 0.433", "H 2.040 -2.237 -1.123", "H -0.156 -2.653 -1.961", "H 0.438 2.021 -1.817", "H 0.610 0.008 -3.177", "H 2.396 0.644 -1.720", "H 0.452 2.610 0.963", "H 1.604 1.737 1.459", "H 2.522 -0.390 1.502", "H 0.977 -0.147 0.384", "H -2.244 1.346 -1.788", "H -0.076 -0.354 1.984"], "intermediate 3": ["N -1.142 -0.290 1.752", "Si -1.603 0.043 -0.088", "F -3.224 0.262 0.363", "F -1.909 -1.637 -0.255", "N 0.283 -0.401 -0.603", "Si 0.566 -2.154 -0.857", "Si 0.959 0.583 -1.934", "F -1.941 0.295 -1.731", "O 1.273 2.547 1.191", "O 1.617 -0.026 1.669", "O -1.181 1.697 0.189", "H -1.517 -1.183 2.079", "H -1.540 0.438 2.351", "H 2.008 -2.274 -1.211", "H -0.211 -2.677 -1.995", "H 0.343 -2.897 0.397", "H 0.379 1.934 -2.004", "H 0.727 -0.145 -3.203", "H 2.420 0.685 -1.705", "H 0.378 2.378 0.822", "H 1.564 1.616 1.420", "H 2.409 -0.580 1.689", "H 0.896 -0.193 0.282", "H -1.443 2.276 -0.539", "H -0.109 -0.296 1.921"], "saddle 4": ["N 0.804 -1.575 -0.902", "Si -0.683 -0.539 -1.275", "F -1.498 -1.300 0.034", "F -1.999 0.539 -1.449", "N -0.006 0.833 0.169", "Si -1.323 1.738 0.976", "Si 1.331 1.865 -0.435", "F 0.227 0.419 -2.370", "O 1.652 -1.223 1.432", "O -0.704 -1.465 2.730", "O -1.273 -1.623 -2.473", "H 0.548 -2.564 -0.939", "H 1.537 -1.451 -1.604", "H -1.677 2.893 0.125", "H -0.773 2.251 2.256", "H -2.491 0.893 1.268", "H 0.824 2.842 -1.415", "H 2.429 1.030 -0.952", "H 1.839 2.621 0.741", "H 2.535 -0.829 1.465", "H 1.317 -1.405 0.280", "H -1.180 -1.470 1.880", "H 0.235 -1.362 2.434", "H -2.113 -1.336 -2.855", "H 0.442 0.219 0.878"], "the products' complex": ["N -0.830 2.170 0.258", "Si -2.011 0.903 0.315", "F -1.486 -0.636 0.647", "F -1.801 0.580 -1.342", "N 0.930 -1.309 -0.970", "Si 1.053 -0.502 -2.503", "Si 1.757 -2.747 -0.461", "F -2.179 1.141 2.033", "O 0.217 0.443 3.365", "O 1.631 0.920 0.954", "O -3.658 1.058 0.089", "H -4.146 1.243 0.905", "H -0.850 2.879 0.989", "H 1.043 0.971 -2.340", "H 2.352 -0.914 -3.095", "H -0.031 -0.877 -3.447", "H 3.149 -2.689 -0.967", "H 1.757 -2.805 1.022", "H 1.134 -4.002 -0.964", "H -0.664 0.668 3.010", "H 0.806 0.539 2.584", "H 0.810 1.406 0.677", "H 1.617 0.129 0.380", "H 0.033 -1.162 -0.492", "H -0.631 2.592 -0.646"], "saddle 5": ["N -0.653 0.327 1.729", "Si -1.223 0.795 0.024", "F -2.827 1.076 0.503", "F -0.793 2.404 0.378", "N 0.732 0.562 -0.627", "Si 1.167 -1.164 -0.842", "Si 1.173 1.613 -2.003", "F -1.576 1.250 -1.589", "O -1.875 -3.026 1.223", "O 1.757 0.981 1.965", "O -1.492 -0.885 -0.369", "H -0.813 -0.657 1.953", "H -1.179 0.860 2.424", "H 0.937 -1.922 0.401", "H 2.632 -1.178 -1.112", "H 0.501 -1.737 -2.025", "H 0.636 2.976 -1.853", "H 0.714 0.973 -3.254", "H 2.656 1.689 -2.035", "H -1.742 -2.237 0.636", "H -0.985 -3.384 1.350", "H 2.286 0.213 2.227", "H 1.293 0.866 0.208", "H -1.898 -1.010 -1.237", "H 0.571 0.613 1.924"], "intermediate 4": ["N 1.284 -1.243 -0.767", "Si -0.278 -0.637 -1.455", "F -1.132 -1.726 -0.420", "F -1.805 0.031 -1.893", "N -0.436 0.737 0.206", "Si -2.116 1.262 0.512", "Si 0.771 2.048 0.052", "F -0.370 -1.733 -2.751", "O -0.624 -2.176 2.270", "O 1.793 -0.826 1.842", "O 0.539 0.624 -2.318", "H 1.294 -2.264 -0.753", "H 2.082 -0.961 -1.337", "H -2.505 2.265 -0.498", "H -2.131 1.925 1.844", "H -3.037 0.114 0.563", "H 0.285 3.042 -0.924", "H 2.119 1.544 -0.251", "H 0.828 2.722 1.379", "H 0.265 -1.755 2.272", "H -0.898 -2.089 1.336", "H 2.621 -1.269 2.075", "H 1.673 -0.975 0.834", "H -0.069 1.174 -2.829", "H -0.153 0.166 1.011"], "saddle 6": ["N -1.268 -0.688 1.509", "Si -1.678 0.177 -0.012", "F -3.290 0.555 0.338", "F -2.092 -1.296 -0.774", "N 0.399 -0.346 -0.775", "Si 0.540 -2.082 -1.125", "Si 0.941 0.779 -2.035", "F -1.796 0.928 -1.552", "O 1.430 1.944 1.805", "O 1.387 -0.877 2.219", "O -0.980 1.634 0.635", "H -1.735 -1.591 1.584", "H -1.551 -0.144 2.326", "H 1.983 -2.413 -1.278", "H -0.125 -2.366 -2.412", "H 0.002 -2.898 -0.022", "H 0.681 2.179 -1.651", "H 0.295 0.421 -3.315", "H 2.411 0.620 -2.206", "H 2.036 2.209 1.098", "H 0.546 1.838 1.359", "H 1.596 0.080 2.194", "H 0.944 -0.167 0.078", "H -1.085 2.388 0.039", "H 0.409 -0.886 1.974"], "saddle 7": ["N -1.190 -0.115 1.266", "Si 0.179 -0.152 0.090", "F 1.185 -0.877 1.247", "F -0.902 0.216 -1.169", "N 0.870 1.504 0.238", "Si 1.978 1.820 1.519", "Si 0.375 2.711 -0.886", "F 1.280 -0.699 -1.117", "O 0.233 -2.332 -3.014", "O -2.973 -2.069 0.869", "O -0.483 -2.302 -0.268", "H -0.862 -0.083 2.232", "H -2.343 -1.300 1.122", "H 1.428 1.473 2.858", "H 3.276 1.104 1.383", "H 2.294 3.274 1.547", "H 0.653 2.348 -2.302", "H -1.073 3.046 -0.797", "H 1.120 3.970 -0.612", "H 0.772 -1.678 -2.523", "H 0.853 -3.036 -3.256", "H -1.423 -2.421 -0.002", "H -3.058 -2.609 1.669", "H -0.431 -2.514 -1.223", "H -1.756 0.723 1.126"], "intermediate 5": ["N -1.207 -0.100 1.263", "Si 0.158 -0.191 0.065", "F 1.182 -0.886 1.233", "F -0.914 0.234 -1.192", "N 0.852 1.479 0.234", "Si 1.973 1.775 1.505", "Si 0.339 2.702 -0.861", "F 1.296 -0.676 -1.149", "O 0.238 -2.395 -2.951", "O -2.940 -2.060 0.834", "O -0.466 -2.165 -0.273", "H -0.863 -0.065 2.223", "H -2.339 -1.268 1.117", "H 1.439 1.429 2.851", "H 3.268 1.056 1.354", "H 2.303 3.227 1.543", "H 0.608 2.377 -2.288", "H -1.110 3.031 -0.756", "H 1.076 3.963 -0.571", "H 0.818 -1.718 -2.544", "H 0.824 -3.139 -3.157", "H -1.405 -2.316 -0.003", "H -3.010 -2.628 1.616", "H -0.383 -2.425 -1.218", "H -1.740 0.760 1.124"], "saddle 8": ["N -0.344 1.378 -2.275", "Si -0.078 -0.072 -1.141", "F 1.513 0.509 -0.851", "F 0.445 -1.058 -2.434", "N 0.145 -1.372 0.126", "Si -1.229 -2.245 0.680", "Si 1.738 -1.744 0.653", "F -1.715 -0.528 -1.361", "O 0.321 0.912 2.786", "O -0.706 3.428 -0.867", "O -0.712 1.103 0.292", "H -1.139 1.223 -2.898", "H -0.520 2.548 -1.612", "H -1.855 -3.133 -0.340", "H -0.814 -3.141 1.797", "H -2.308 -1.381 1.229", "H 2.703 -1.986 -0.452", "H 1.708 -2.995 1.462", "H 2.355 -0.714 1.541", "H -0.261 0.385 3.357", "H 1.150 0.406 2.748", "H -0.690 2.082 0.055", "H 0.132 3.910 -0.801", "H -0.305 0.984 1.189", "H 0.468 1.501 -2.884"], "intermediate 6": ["N 0.697 -0.398 1.409", "Si 0.093 -0.152 -0.326", "F -1.012 1.007 0.343", "F 1.162 -1.383 -0.808", "N 0.896 1.062 -1.273", "Si 0.442 2.741 -1.092", "Si 2.160 0.575 -2.379", "F -0.947 -1.927 2.766", "O -2.750 -0.034 2.417", "O -1.465 -3.481 0.708", "O -1.183 -1.086 -0.865", "H 0.730 0.483 1.932", "H 1.634 -0.811 1.443", "H 1.365 3.546 -1.930", "H -0.938 3.026 -1.558", "H 0.588 3.218 0.304", "H 1.701 -0.454 -3.343", "H 2.556 1.771 -3.164", "H 3.376 0.078 -1.687", "H -1.393 -2.797 0.014", "H -2.310 0.480 1.718", "H -1.289 -2.962 1.536", "H -2.111 -0.774 2.592", "H -2.054 -0.684 -0.729", "H 0.052 -1.045 1.971"], "saddle 9": ["N 0.548 0.159 1.686", "Si -0.153 -0.068 -0.077", "F -1.248 1.147 0.331", "F 0.773 -1.491 -0.115", "N 0.985 0.950 -0.966", "Si 0.686 2.655 -1.071", "Si 2.359 0.206 -1.718", "F -1.502 -1.419 1.536", "O -3.631 0.041 1.704", "O -1.054 -3.783 0.584", "O -1.275 -0.700 -1.167", "H 0.494 1.126 2.018", "H 1.522 -0.148 1.765", "H 1.803 3.290 -1.814", "H -0.572 2.983 -1.791", "H 0.621 3.297 0.268", "H 1.974 -0.894 -2.639", "H 3.076 1.230 -2.520", "H 3.329 -0.344 -0.735", "H -0.250 -3.621 0.068", "H -3.332 0.829 1.225", "H -1.259 -2.883 0.965", "H -2.834 -0.558 1.654", "H -1.033 -1.575 -1.498", "H -0.028 -0.427 2.305"]}, "run_times": ["search by a learned potential (OrbMol-v2) plus a model of solvation (25 atoms): 667 s on 32 vCPUs (Intel Xeon).", "convergence of saddles, with the descents to their ends, by B3LYP-D4 in C-PCM water, in PySCF, 11 runs (25 atoms): 348 to 973 s each on 8 vCPUs (AMD EPYC).", "relaxation of the lowest candidates by B3LYP-D4 in C-PCM water, in PySCF, 10 runs (25 atoms): 36 to 913 s each on 8 vCPUs (AMD EPYC, Intel Xeon).", "vibrations by B3LYP-D4 in C-PCM water, in PySCF, 19 runs (15 to 25 atoms): 190 to 973 s each on 16 vCPUs (AMD EPYC, Intel Xeon).", "def2-TZVPD single points in PySCF, in four functionals in SMD water, and in ωB97M-V also in C-PCM and a vacuum, 25 runs (2 to 25 atoms): 11 to 1,063 s each on 4 vCPUs (AMD EPYC, Intel Xeon).", "search by a learned potential (OrbMol-v2) plus a model of solvation, 3 runs (10 to 15 atoms): 97 to 185 s each on 16 vCPUs (AMD EPYC, Intel Xeon).", "relaxation of the lowest candidates by B3LYP-D4 in C-PCM water, in PySCF, 5 runs (2 to 15 atoms): 12 to 172 s each on 4 vCPUs (AMD EPYC, Intel Xeon).", "vibrations by B3LYP-D4 in C-PCM water, in PySCF, 4 runs (2 to 10 atoms): 7 to 86 s each on 4 vCPUs (AMD EPYC, Intel Xeon).", "search by a learned potential (OrbMol-v2) plus a model of solvation, 3 runs (2 to 10 atoms): 11 to 133 s each on 4 vCPUs (AMD EPYC)."]}